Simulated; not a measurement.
{"formula": "Co4Ni2Rh3", "space_group": "C2/m", "property": "magnetocrystalline anisotropy and orbital moments", "method": {"name": "r²SCAN with spin–orbit coupling, in the projected form, by second variation, summed by tetrahedra, without the spins' canting", "program": "dft", "known_error": "On 20 ferromagnetic metals in our tests, given their measured structures and orders, it had the measured easy direction for 16 and the anisotropy constant within a factor of two for 10, but another order can reverse its sign. r²SCAN has no unique form for spins that can tilt. On 60 random magnets with small cells, in the DFT code but with smearing, older PAW data and coarser k-meshes, the spin–orbit part in its multicollinear form, which we trust less, differed from the projected form's by a median of 21%, and had the other sign for 6."}, "notes": ["The anisotropy field is 2K/M, the magnetic hardness is √(K/μ₀M²), and the bound on the energy product is for a coercivity as large as that field.", "The anisotropy is for 0 K, and includes the dipolar energy. We haven't tested the orbital moments against measurements.", "An element's sites are numbered as they come in the structure.", "The remaining notes are on the crystal's structure and ground state.", "r²SCAN puts the magnetic metals Cr, Fe and Co too low in energy beside many of their compounds, so one that has been made can seem unstable, most of all where that element is among its competing phases.", "r²SCAN can give a metal moments that are too large, or that the real one lacks, and can choose the wrong order."], "caution": "The crystal's structure or ground state is in some doubt; see the notes after the results.", "structure": {"cell": {"a": 10.545, "b": 3.673, "c": 5.85, "beta": 107.99}, "sites": [["Co", "4i", 0.1142, 0, 0.6648], ["Co", "4i", 0.3233, 0, 0.9933], ["Ni", "4i", 0.2264, 0, 0.3326], ["Rh", "2a", 0, 0, 0], ["Rh", "4i", 0.4425, 0, 0.6658]], "relaxed_in": "r²SCAN", "starting_structure": "a calculated one from the Alexandria database"}, "values": {"anisotropy_constant_MJ_per_m3": 0.31, "anisotropy_energy_meV_per_magnetic_atom": 0.035, "easy_axis": "[4 0 −1]", "hard_axis": "b", "direction_is_clear_of_the_k_point_error": true, "anisotropy_field_T": 0.6, "magnetic_hardness_parameter": 0.48, "bound_on_the_energy_product_kJ_per_m3": 334, "spin_magnetisation_T": 1.3, "orbital_moments_μB": {"spins along [4 0 −1]": {"Co1": 0.088, "Co2": 0.084, "Ni": 0.051, "Rh1": 0.046, "Rh2": 0.053}, "spins along [0.24 0 1]": {"Co1": 0.087, "Co2": 0.081, "Ni": 0.054, "Rh1": 0.061, "Rh2": 0.061}}}, "ground_state": {"method": "r²SCAN", "program": "dft", "energy_above_hull_meV_per_atom": 54, "magnetic_order": "ferromagnetic"}, "notes_on_the_results": {"notes": ["Spin–orbit coupling is added to the collinear state by second variation. In r²SCAN the spin moments within atomic spheres are Co1 2.13, Co2 2.12, Ni 0.88, Rh1 0.77, Rh2 0.83 μB. The magnetic atoms are taken to be those of Co1, Co2 and Ni.", "The easiest direction is [4 0 −1]. Spins along [0.24 0 1] cost 0.0349 meV per magnetic atom more, and along b, the hardest, 0.0506. The barrier between the first two is K = 0.311 MJ/m³, to within about 0.048 from the k-points and how they are summed.", "In meV per magnetic atom, the energy along [0.24 0 1] less that along [4 0 −1] is made of +0.0371 from spin–orbit coupling in second variation with smearing, +0.0020 from removing the smearing and −0.0043 from the dipolar fields between the atoms (without a sample's shape). Half the change in each element's spin–orbit energy is Co −0.0183, Ni −0.0422, Rh +0.0953. That splits what two elements cause together equally between them, and would add up to the first part if second order were exact.", "Orbital moments are means over a site's atoms, projected on orthogonalised (Löwdin) atomic orbitals, in second variation, and positive where parallel to the atom's spin.", "The dipolar part is summed over the spin density of the run without spin–orbit coupling. It leaves out each atom's field on itself, taking an atom to be all the points that lie nearest to it. With touching spheres as the atoms, it would be −0.0039 meV per magnetic atom, in place of −0.0043.", "In its projected form, r²SCAN sees the spin density only along the direction that is being tested, so a tilt of the spins away from that direction has no exchange field. Symmetry lets the spins cant when they lie along some of these directions. The projected form leaves out the energy of that canting, which can exceed the whole anisotropy, and reverse its sign.", "The finest k-mesh has 3,360 points. The directions' energies are summed on it by tetrahedra, which have no smearing but converge more slowly with the k-mesh. The density, the spin and orbital moments and the elements' shares have a Gaussian smearing of 0.1 eV. The PAW data and the cutoff, of 561 eV, are the defaults of the DFT code.", "The remaining notes are on the crystal's structure and ground state.", "The ground state leaves out spin–orbit coupling, which is strong on Rh, and can change or remove the moments, and with them the order and any gap."]}, "run_times": {"this_property": ["r²SCAN single point (9 atoms, 420 k-points, spin-polarised): 38 s on 8 vCPUs (Intel Xeon).", "NumPy and SciPy, dipolar sum over the spin density: 4 s on 8 vCPUs (Intel Xeon).", "r²SCAN single point with force-theorem magnetic anisotropy, continued from the converged state (9 atoms, 420 k-points, 3,360-point k-mesh for the non-self-consistent bands, spin-polarised): 5.9 min on 8 vCPUs (Intel Xeon).", "Together these used 53 vCPU-minutes."]}}